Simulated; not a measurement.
{"formula": "ZrTaIr2", "space_group": "Pmma", "property": "orbital make-up of the electronic states", "method": {"name": "r²SCAN, with Löwdin's projections of the states", "program": "our DFT code", "known_error": "In our tests on 61 crystals, our DFT code and VASP agreed within 0.05 eV on a centre and 1 point on a share nine times in ten, but another choice of orbitals often changes a share by 10 to 60% of itself, and typically moves a centre by 0.1 eV, or by 0.3 for an early metal's d and 0.7 for a metal's p."}, "notes": ["Our DFT code projects the states on free atoms' orbitals, made orthogonal by Löwdin's method, and our own script averages over energy, so counts and shares are approximate.", "A shell's centre is the mean energy of the middle 80% of its filled states, over all its element's atoms, and its marks are the means around their 10% and 90% points. Its count includes its share of the bonds, so a formally empty shell has one too.", "Energies are from the Fermi level, and states are counted down to −12 eV, or −17 for Zr 4d and Ta 5d. A shell may have gaps between its marks, so its centre is a mean and needn't be a level. Weight in a distant band can pull a mark far out, and the centre too.", "Densities of states are of both spins, and are converged to about 5%, except beside narrow peaks and in dips. Those at the Fermi level are averaged over about 0.1 eV, so beside a steep edge they take in its tail.", "The rest of the states lies in shells that aren't named, such as most elements' outer s, or in no orbital, as between the atoms. Most metals' empty p shells aren't projected on, so their neighbours' counts and shares take in part of that weight.", "These states are calculated without spin–orbit coupling, which would split Ir 5d and Ta 5d."], "values": {"filled_shells": {"Zr 4d": {"electrons_per_atom": 3.0, "centre_eV": -2.61, "lower_mark_eV": -5.3, "upper_mark_eV": -0.4}, "Ta 5d": {"electrons_per_atom": 3.9, "centre_eV": -3.42, "lower_mark_eV": -5.9, "upper_mark_eV": -0.5}, "Ir 5d": {"electrons_per_atom": 7.9, "centre_eV": -3.38, "lower_mark_eV": -5.4, "upper_mark_eV": -1.4}}, "states_at_the_fermi_level_per_eV_per_atom": 0.61, "mean_states_per_eV_per_atom_in_ranges_from_the_fermi_level": {"−1.5 to 0 eV": 0.66, "−0.3 to 0 eV": 0.65, "0 to 0.3 eV": 0.63, "0 to 1.5 eV": 0.69}, "shares_at_the_fermi_level_percent": {"Ta 5d": 32, "Ir 5d": 28, "Zr 4d": 26, "the rest": 14}, "states_at_the_fermi_level_per_eV_per_atom_of_its_element": {"Zr 4d": 0.64, "Ta 5d": 0.78, "Ir 5d": 0.35}}, "structure": {"cell": {"a": 6.875, "b": 2.934, "c": 6.737}, "sites": [["Zr", "2e", 0.25, 0, 0.004], ["Ta", "2e", 0.25, 0, 0.4567], ["Ir", "4j", 0.0363, 0.5, 0.7225]], "relaxed_in": "r²SCAN", "starting_structure": "a calculated one from the Alexandria database"}, "ground_state": {"method": "r²SCAN", "program": "our DFT code", "energy_above_hull_meV_per_atom": 84, "magnetic_order": "none"}, "notes_on_the_results": {"notes": ["Within 1.5 eV of the Fermi level the density of states, per eV and atom and averaged over about 0.1 eV, is highest (0.82) at +0.55 eV. Within 1.5 eV of the Fermi level it is lowest (0.53) at −1.30 eV."]}, "run_times": {"this_property": ["Our DFT code, r²SCAN single point with density of states (8 atoms, 360 k-points, 2,200-point k-mesh for the density of states): 46 s on 16 vCPUs (Intel Xeon)."]}}